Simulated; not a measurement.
{"formula": "Ni17S18", "space_group": "R-3m", "property": "Bader charges", "method": {"name": "r²SCAN, with Bader's analysis of the density", "program": "our DFT code", "known_error": "In our tests on over 100 crystals, our DFT code's and VASP's mean charges of an element differed by 0.01 e in the median, and by about 0.3 e at most, in perchlorates, where our DFT code's match a calculation with all the electrons."}, "notes": ["Sites are numbered by element in the order of the structure's list, and are given only where an element's atoms differ by 0.05 e or more.", "A Bader charge is not an oxidation state: in a salt it's usually smaller, and in an alloy it also counts how the atoms share the space.", "Our own script averages the atoms' charges, and gives any maximum of the density on a bond between two like atoms of a non-metal or metalloid to those atoms.", "Electrons between the atoms, as in an electride, count as an atom's unless the density has a maximum there.", "The remaining notes are on the crystal's structure and ground state.", "Without a U, r²SCAN can turn an insulating sulfide or selenide with moments into a metal, as r²SCAN did GaV₄S₈ in our tests, though most such metals had no gap in HSE06 either.", "r²SCAN can give a metal moments that are too large, or that the real one lacks, and can choose the wrong order."], "structure": {"cell": {"a": 10.344, "c": 16.072}, "sites": [["Ni", "3a", 0, 0, 0], ["Ni", "6c", 0, 0, 0.172], ["Ni", "6c", 0, 0, 0.3455], ["Ni", "18f", 0.3293, 0, 0], ["Ni", "18g", 0.3275, 0, 0.5], ["S", "18h", 0.1095, 0.8905, 0.914], ["S", "18h", 0.1116, 0.8884, 0.2524], ["S", "18h", 0.1133, 0.8867, 0.5857]], "relaxed_in": "r²SCAN", "starting_structure": "a calculated one from the Materials Project"}, "values": {"mean_charges_e": {"Ni": 0.79, "S": -0.75}, "charges_of_unlike_sites_e": {"S1": -0.77, "S2": -0.76, "S3": -0.72}, "mean_basin_volumes_Å3": {"Ni": 9.8, "S": 18.3}}, "ground_state": {"method": "r²SCAN", "program": "our DFT code", "energy_above_hull_meV_per_atom": 22, "magnetic_order": "ferrimagnetic"}, "notes_on_the_results": {"notes": ["The remaining notes are on the crystal's structure and ground state.", "The ground state's Fermi level lies about 0.3 eV below a gap of about 0.4 eV, with 2 holes between them for every 35 atoms."]}, "run_times": {"this_property": ["Our DFT code, r²SCAN single point with Bader charges (35 atoms, 500 k-points, spin-polarised): 4.7 min on 16 vCPUs (AMD EPYC)."]}}